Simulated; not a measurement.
{"series": "Guests put into the same voids of amorphous Ni₅₀Zr₅₀, in which only the guest changes", "guest": "Li", "host": "amorphous Ni₅₀Zr₅₀", "what": "One extra Li atom, put in turn into each cell's roomiest void and the roomiest that lies 4.5 Å or more from that, and the lowest way that was found out of the place in which it comes to rest. That can be the site of a host atom, which it has pushed away. These are single hops, often uphill or with neighbours moving too, and not a path across the film.", "method": "Plane-wave PAW DFT in our DFT code, in neutral cells at the host's own lattice, with a Gaussian smearing of 0.1 eV and no vibrational terms. r²SCAN relaxed the atoms to about 0.025 eV/Å, and ran climbing-image elastic bands to 0.06, at the one k-point (¼, ¼, ¼) and without the program's default test that a top has only one unstable direction. Its energies are single points with a search for lower electronic states, on a shifted 2×2×2 mesh, with a smooth cutoff centred on 510 eV, and are extrapolated to no smearing. PBEsol and RPBE have the same structures, scaled to the host's volume in that functional, with no relaxation or search of their own, so a very low barrier can come out negative. They start from r²SCAN's state, or for a foreign guest from V to Ni afresh, with a moment on it.", "search": "The learned potential PET-MAD-S 1.6 let the guest fall, up to six times, to any lower state that it found within 2 Å or behind a barrier under 0.3 eV. It then pulled it in up to 16 directions until it rested in a well 2 Å or more away, and relaxed up to six of those paths. r²SCAN ran up to four of the lowest. From r²SCAN's start, another learned potential then made bands to up to 32 points around the guest, and r²SCAN ran up to three of the lowest. Where r²SCAN met a lower start, both searches proposed again from there, for up to six rounds in all. r²SCAN's lowest band from the last start that moves the guest 1.8 Å or more is given, with any that ends in a well preferred.", "definitions": "The solution energy is the cell's with the guest, less the host's and that of an atom of the guest's element. Where the host relaxed to a lower state once the guest was taken out, that state is the reference (host_settled_by_eV). The barrier is the path's top over its start, and the top over the element is the sum of those two. Any settling of the glass along the path counts in its top and end. An element's reference is its crystal, relaxed in each functional: body-centred cubic Li. A rate is (kT/h) exp(−barrier/kT), with that prefactor assumed, for a guest that is already at the start. It ignores the hop back, and so is no rate of diffusion. Neighbours lie within 0.45 Å of the sum of the two covalent radii. Charges and volumes are Bader's, and are null where the program warned of unstable basins at or beside the guest, and for Be, whose charges proved erratic. Moments are Hirshfeld's, and in a host that is otherwise no magnet a small one on the cell alone may be an artefact. atoms_near lists those within 3.6 Å of the guest, by their x, y and z from it in Å. band is at the one k-point, and gives each image's distance of the guest from its start in Å, and its energy in eV. Of the other bands, an unfinished one was usually stopped as too high, so its top is no saddle, and one to no well ends under 0.05 eV below its top. band's_warnings are the program's own codes. estimated_change_at_a_relaxed_volume_eV comes from the pressures and the bulk modulus, and isn't included in any value.", "lab_check": "This missed its check. In 16 scored cases in glasses of metals alone, the main method's mean barrier was on average 48% from the measured activation energy of diffusion (Hahn et al., 1987; Dörner and Mehrer, 1991; Sharma et al., 1994; Faupel et al., 2003; Rigoni et al., 2024), and too low in all, where our mark was 20%. So these single hops' barriers and rates shouldn't be taken for those of long-range diffusion. Changes between guests in one glass were off by a mean of 0.18 eV, or 65% of their measured size, and 8 of the 8 over 0.3 eV had the right sign. Ag's mean barrier in CuZr was 32% over a doubtful measurement that we had set aside beforehand. No solution energy was checked.", "known_errors": "Sites differ, so in nitrides and carbides a case's mean solution energy has a standard error of about 0.24 eV (34% of its typical size), and its mean barrier one of 0.23 eV (18%). In other hosts those are 0.16 eV (26%) and 0.18 eV (16%). A missed path leaves a barrier too high, and a missed site leaves a solution energy too high and usually its barrier too low. A settling of the glass that no run exposed counts as binding, and leaves a solution energy too low. The later rounds of the search lowered the first round's top by over 0.1 eV in 161 of 791 voids. In 5% of hops the motion across the top is chiefly the host's, so the barrier of the guest's own step may differ. In 15 cases, a search twice as hard from another seed moved 90 solution energies by a mean of 0.24 eV (31% of their mean size): 22 down and 14 up by over 0.1 eV, and at worst by 2.0. It moved 88 barriers by a mean of 0.29 eV (22% of their mean size): 22 down and 24 up by over 0.1 eV, and at worst by 2.5. It moved those 15 cases' mean barriers by a mean of 0.16 eV (12% of their mean size). Going from the one k-point to the mesh moved 1309 barriers of voids and vacancies by a mean of 0.05 eV (5% of their mean size), and a 3×3×3 mesh then moved 16 voids' barriers by a mean of 0.02 eV (1% of their mean size). VASP's r²SCAN, on the same structures, differed from 23 barriers by a mean of 0.005 eV (0.5% of their mean size). The test of a top's order left 13 voids' barriers unchanged, 12 of them in metallic glasses. Three more, in trial cells of nitrides, gave no comparison, as the repeat found a lower start. No larger cell was tried.", "the_host": {"cells": "3 periodic cells with no surface, chosen from four or five for a low energy and no strong Bragg peak, though so small a cell can be partly ordered or demixed. Learned potentials quenched them from the melt (NEP89, under 1 GPa, at about 1, 20 and 30 K/ps). The learned PET-MAD-S 1.6 annealed each briefly and kept whichever of 380 or more local disturbances, swaps of unlike atoms among them, lowered it, and r²SCAN relaxed it to about zero stress. Such a glass can still settle further, and a deposited film can be more porous, less pure or crystalline.", "atoms_in_a_cell": {"Ni": 50, "Zr": 50}, "in_r²SCAN_without_spin": {"density_g_cm3": 7.52, "one_cell's_rough_bulk_modulus_GPa": 140, "states_at_the_Fermi_level_per_eV_and_atom": 0.84, "mean_Bader_charges_e": {"Ni": -1.28, "Zr": 1.28}}}, "over_the_voids": {"solution_energy_eV": {"count": 6, "mean": {"r²SCAN": 0.72, "PBEsol": 0.74, "RPBE": 0.67}, "r²SCAN's_range": [0.37, 1.09], "r²SCAN's_standard_error": 0.13, "methods'_agreement_beyond_0.05_eV": {"on_each_member's_sign": {"agree": 6, "disagree": 0}, "on_each_pair's_order": {"agree": 10, "disagree": 0, "too_close_to_tell": 5}}}, "barrier_eV": {"count": 6, "mean": {"r²SCAN": 0.78, "PBEsol": 0.76, "RPBE": 0.76}, "r²SCAN's_range": [0.44, 1.58], "r²SCAN's_standard_error": 0.18, "methods'_agreement_beyond_0.05_eV": {"on_each_member's_sign": {"agree": 6, "disagree": 0}, "on_each_pair's_order": {"agree": 13, "disagree": 0, "too_close_to_tell": 2}}}, "top_over_the_element_eV": {"count": 6, "mean": {"r²SCAN": 1.5, "PBEsol": 1.5, "RPBE": 1.43}, "r²SCAN's_range": [0.93, 1.95], "r²SCAN's_standard_error": 0.14, "methods'_agreement_beyond_0.05_eV": {"on_each_member's_sign": {"agree": 6, "disagree": 0}, "on_each_pair's_order": {"agree": 14, "disagree": 0, "too_close_to_tell": 1}}}}, "voids": [{"cell": 1, "solution_energy_eV": {"r²SCAN": 0.44, "PBEsol": 0.48, "RPBE": 0.37}, "barrier_eV": {"r²SCAN": 0.99, "PBEsol": 1.01, "RPBE": 0.97}, "top_over_the_element_eV": {"r²SCAN": 1.43, "PBEsol": 1.5, "RPBE": 1.35}, "end_over_start_eV": {"r²SCAN": 0.73, "PBEsol": 0.73, "RPBE": 0.77}, "log10_of_the_hop's_rate_per_s": {"100 °C": {"r²SCAN": -0.5, "PBEsol": -0.8, "RPBE": -0.3, "spread": 0.5}, "400 °C": {"r²SCAN": 5.7, "PBEsol": 5.6, "RPBE": 5.9, "spread": 0.3}}, "in_r²SCAN": {"start's_distance_from_the_void_Å": 1.2, "at_the_start": {"neighbours": {"Ni": {"count": 6, "shortest_Å": 2.44, "mean_Å": 2.61}, "Zr": {"count": 6, "shortest_Å": 2.83, "mean_Å": 3.09}}, "charge_e": 0.83, "volume_Å³": 3.2, "moment_μB": 0.0, "atoms_near": "Ni -2.37 0.50 0.31; Ni 0.45 -2.22 -0.92; Ni 2.24 0.06 -1.14; Ni -1.31 1.49 -1.69; Ni 0.01 0.11 2.71; Zr 2.37 0.25 1.53; Zr -1.92 -1.17 -1.86; Ni -2.08 -1.99 0.51; Zr -1.12 2.24 1.54; Zr 0.37 -2.63 1.67; Zr 0.77 3.03 -1.06; Zr 0.65 0.70 -3.30; Ni 1.36 2.75 1.58"}, "host_atoms_displaced_over_1_Å_at_the_start": {"Ni": 1}, "rise_in_the_cell's_pressure_on_insertion_GPa": 1.2, "estimated_change_at_a_relaxed_volume_eV": {"solution_energy": -0.05, "barrier": 0.01}, "at_the_top": {"neighbours": {"Ni": {"count": 4, "shortest_Å": 2.23, "mean_Å": 2.31}, "Zr": {"count": 5, "shortest_Å": 2.57, "mean_Å": 2.73}}, "charge_e": 0.8, "volume_Å³": 2.7, "moment_μB": 0.0, "atoms_near": "Ni -1.83 -1.25 -0.23; Ni -1.79 1.32 -0.31; Ni 1.41 -1.48 -1.23; Ni 0.93 0.50 2.14; Zr 2.33 1.08 -0.12; Zr -0.60 -0.36 -2.50; Zr 1.30 -2.03 1.33; Zr -1.58 -0.11 2.29; Zr -0.20 2.80 0.98; Ni -0.18 2.19 -2.06"}, "moving_most_across_the_top": "Zr, 2.6 Å from the guest", "at_the_end": {"neighbours": {"Ni": {"count": 4, "shortest_Å": 2.24, "mean_Å": 2.35}, "Zr": {"count": 6, "shortest_Å": 2.64, "mean_Å": 2.86}}, "charge_e": 0.8, "volume_Å³": 2.8, "moment_μB": 0.0}, "jump_Å": 2.14, "neighbours_left_behind": 5, "other_atoms_that_moved_over_1_Å": ["Zr 2.4", "Ni 1.5", "Ni 1.3", "Ni 1.1", "Zr 1.1", "Ni 1.0"], "band": [[0.0, 0.0], [0.1, 0.06], [0.3, 0.2], [0.7, 0.55], [1.0, 0.9], [1.3, 1.03], [1.6, 0.8], [1.8, 0.5], [1.9, 0.63], [2.0, 0.74], [2.1, 0.61]], "band's_warnings": ["neb_end_point"], "other_bands'_tops_eV": ["1.21", "1.29", "1.39 (unfinished)", "1.68 (unfinished)", "1.71 (unfinished)"], "moved_with_spin": false, "rise_in_the_cell's_pressure_from_start_to_top_GPa": -0.1}}, {"cell": 1, "solution_energy_eV": {"r²SCAN": 0.99, "PBEsol": 1.04, "RPBE": 0.89}, "barrier_eV": {"r²SCAN": 0.57, "RPBE": 0.57}, "top_over_the_element_eV": {"r²SCAN": 1.56, "PBEsol": 1.56, "RPBE": 1.46}, "end_over_start_eV": {"r²SCAN": 0.41, "PBEsol": 0.34, "RPBE": 0.37}, "log10_of_the_hop's_rate_per_s": {"100 °C": {"r²SCAN": 5.2, "PBEsol": 6.0, "RPBE": 5.2, "spread": 0.8}, "400 °C": {"r²SCAN": 8.9, "PBEsol": 9.3, "RPBE": 8.9, "spread": 0.4}}, "in_r²SCAN": {"start's_distance_from_the_void_Å": 1.3, "at_the_start": {"neighbours": {"Ni": {"count": 4, "shortest_Å": 2.41, "mean_Å": 2.58}, "Zr": {"count": 7, "shortest_Å": 2.62, "mean_Å": 3.03}}, "charge_e": 0.82, "volume_Å³": 3.2, "moment_μB": 0.0, "atoms_near": "Ni 1.58 1.80 0.28; Ni 0.72 0.70 2.30; Ni -0.26 -1.72 -1.92; Zr -2.56 -0.56 -0.06; Zr 2.12 -0.08 -1.69; Ni 1.46 -2.36 -0.27; Zr 0.34 -1.94 2.05; Ni -2.25 1.80 -0.85; Zr 0.04 2.51 -1.74; Zr -0.79 2.67 1.34; Zr -1.50 0.54 -3.06; Zr 3.09 -0.34 1.53"}, "host_atoms_displaced_over_1_Å_at_the_start": {"Ni": 1, "Zr": 1}, "rise_in_the_cell's_pressure_on_insertion_GPa": 1.51, "estimated_change_at_a_relaxed_volume_eV": {"solution_energy": -0.08, "barrier": 0.03}, "at_the_top": {"neighbours": {"Ni": {"count": 5, "shortest_Å": 2.39, "mean_Å": 2.53}, "Zr": {"count": 5, "shortest_Å": 2.39, "mean_Å": 2.8}}, "charge_e": 0.8, "volume_Å³": 2.9, "moment_μB": 0.0}, "moving_most_across_the_top": "the guest", "at_the_end": {"neighbours": {"Ni": {"count": 3, "shortest_Å": 2.3, "mean_Å": 2.36}, "Zr": {"count": 6, "shortest_Å": 2.57, "mean_Å": 2.92}}, "charge_e": 0.81, "volume_Å³": 3.0, "moment_μB": 0.0}, "jump_Å": 2.29, "neighbours_left_behind": 7, "other_atoms_that_moved_over_1_Å": ["Ni 2.0", "Ni 1.3", "Zr 1.3", "Ni 1.1"], "band": [[0.0, 0.0], [0.1, 0.12], [0.2, 0.31], [0.3, 0.44], [0.7, 0.63], [1.2], [1.6, 0.66], [1.9, 0.57], [2.1, 0.57], [2.2, 0.49], [2.3, 0.46]], "other_bands'_tops_eV": ["0.71", "0.82 (unfinished)", "0.85 (unfinished)", "0.86 (unfinished)", "0.96 (unfinished)"], "moved_with_spin": false, "rise_in_the_cell's_pressure_from_start_to_top_GPa": -0.35}}, {"cell": 2, "took_the_site_of_a_host_atom": "Ni", "solution_energy_eV": {"r²SCAN": 0.37, "PBEsol": 0.39, "RPBE": 0.39}, "barrier_eV": {"r²SCAN": 1.58, "PBEsol": 1.55, "RPBE": 1.48}, "top_over_the_element_eV": {"r²SCAN": 1.95, "PBEsol": 1.94, "RPBE": 1.87}, "end_over_start_eV": {"r²SCAN": 1.19, "PBEsol": 1.18, "RPBE": 1.09}, "log10_of_the_hop's_rate_per_s": {"100 °C": {"r²SCAN": -8.5, "PBEsol": -8.0, "RPBE": -7.1, "spread": 1.4}, "400 °C": {"r²SCAN": 1.3, "PBEsol": 1.5, "RPBE": 2.1, "spread": 0.8}}, "in_r²SCAN": {"start's_distance_from_the_void_Å": 1.8, "at_the_start": {"neighbours": {"Ni": {"count": 4, "shortest_Å": 2.42, "mean_Å": 2.65}, "Zr": {"count": 7, "shortest_Å": 2.73, "mean_Å": 2.99}}, "charge_e": 0.82, "volume_Å³": 3.2, "moment_μB": 0.0, "atoms_near": "Ni 2.00 -1.06 0.85; Ni 0.18 2.48 0.64; Ni 1.20 1.60 -1.81; Zr 2.11 -0.73 -1.57; Zr -1.40 1.89 -1.44; Zr -2.48 -0.20 1.31; Ni 0.25 -1.67 2.39; Zr 0.08 1.03 2.77; Zr 0.17 -3.05 0.05; Zr 2.75 1.59 0.57; Zr -2.60 -1.23 -1.80; Zr -0.23 -0.25 -3.53"}, "host_atoms_displaced_over_1_Å_at_the_start": {"Ni": 1}, "rise_in_the_cell's_pressure_on_insertion_GPa": 1.13, "estimated_change_at_a_relaxed_volume_eV": {"solution_energy": -0.04, "barrier": -0.01}, "at_the_top": {"neighbours": {"Ni": {"count": 3, "shortest_Å": 2.44, "mean_Å": 2.47}, "Zr": {"count": 6, "shortest_Å": 2.56, "mean_Å": 2.84}}, "charge_e": 0.8, "volume_Å³": 3.0, "moment_μB": 0.0, "atoms_near": "Ni 1.52 1.88 0.33; Ni 0.70 0.37 2.31; Ni -0.06 -2.48 -0.44; Zr -2.35 -1.00 0.11; Zr 2.45 -0.47 0.58; Zr -1.07 2.25 0.72; Zr 0.05 -0.93 -2.42; Zr 0.41 -2.58 2.11; Zr 0.98 2.51 -2.08; Ni -2.52 -0.10 -2.33; Ni -1.73 2.43 -1.81"}, "moving_most_across_the_top": "the guest", "at_the_end": {"neighbours": {"Ni": {"count": 3, "shortest_Å": 2.43, "mean_Å": 2.52}, "Zr": {"count": 7, "shortest_Å": 2.51, "mean_Å": 2.89}}, "charge_e": 0.8, "volume_Å³": 3.0, "moment_μB": 0.0}, "jump_Å": 3.36, "neighbours_left_behind": 7, "other_atoms_that_moved_over_1_Å": ["Ni 2.2", "Ni 2.1", "Ni 2.0", "Zr 1.8", "Zr 1.7", "Zr 1.3", "Zr 1.0"], "band": [[0.0, 0.0], [0.4, 0.23], [0.8, 0.39], [1.0], [1.1, 1.44], [1.2, 1.54], [1.4, 1.51], [2.0, 1.54], [2.7, 1.42], [3.2, 1.19], [3.4, 1.1]], "other_bands'_tops_eV": ["1.65", "0.93 (to no well)", "1.16 (to no well)", "1.16 (to no well)", "1.45 (to no well)"], "moved_with_spin": false, "rise_in_the_cell's_pressure_from_start_to_top_GPa": 0.11}}, {"cell": 2, "solution_energy_eV": {"r²SCAN": 0.96, "PBEsol": 0.96, "RPBE": 0.93}, "barrier_eV": {"r²SCAN": 0.44, "PBEsol": 0.39, "RPBE": 0.35}, "top_over_the_element_eV": {"r²SCAN": 1.39, "PBEsol": 1.36, "RPBE": 1.27}, "end_over_start_eV": {"r²SCAN": 0.35, "PBEsol": 0.32, "RPBE": 0.27}, "log10_of_the_hop's_rate_per_s": {"100 °C": {"r²SCAN": 7.0, "PBEsol": 7.6, "RPBE": 8.2, "spread": 1.2}, "400 °C": {"r²SCAN": 9.9, "PBEsol": 10.2, "RPBE": 10.5, "spread": 0.6}}, "in_r²SCAN": {"start's_distance_from_the_void_Å": 0.4, "at_the_start": {"neighbours": {"Ni": {"count": 4, "shortest_Å": 2.42, "mean_Å": 2.64}, "Zr": {"count": 7, "shortest_Å": 2.45, "mean_Å": 2.88}}, "charge_e": 0.8, "volume_Å³": 3.0, "moment_μB": 0.0}, "host_atoms_displaced_over_1_Å_at_the_start": {}, "rise_in_the_cell's_pressure_on_insertion_GPa": 0.94, "estimated_change_at_a_relaxed_volume_eV": {"solution_energy": -0.03, "barrier": -0.02}, "at_the_top": {"neighbours": {"Ni": {"count": 2, "shortest_Å": 2.31, "mean_Å": 2.4}, "Zr": {"count": 6, "shortest_Å": 2.54, "mean_Å": 2.85}}, "charge_e": 0.81, "volume_Å³": 3.2, "moment_μB": 0.0, "atoms_near": "Ni -1.70 1.55 -0.19; Ni -0.57 0.84 -2.29; Zr 0.52 -1.48 2.00; Zr 0.99 -1.22 -2.14; Zr 0.65 2.62 -0.77; Zr -0.71 1.69 2.25; Zr -2.35 -1.69 -0.63; Ni 1.80 0.75 2.32; Zr 3.23 0.14 0.17; Ni -2.08 -0.68 2.68"}, "moving_most_across_the_top": "the guest", "at_the_end": {"neighbours": {"Ni": {"count": 3, "shortest_Å": 2.28, "mean_Å": 2.57}, "Zr": {"count": 6, "shortest_Å": 2.63, "mean_Å": 2.9}}, "charge_e": 0.81, "volume_Å³": 3.2, "moment_μB": 0.0}, "jump_Å": 2.17, "neighbours_left_behind": 5, "other_atoms_that_moved_over_1_Å": ["Ni 1.4"], "band": [[0.0, 0.0], [0.2, 0.11], [0.5, 0.25], [1.0, 0.44], [1.4, 0.48], [1.8, 0.44], [2.2, 0.4]], "other_bands'_tops_eV": ["0.65", "0.65 (unfinished)", "0.97 (unfinished)", "0.98 (unfinished)", "1.04 (unfinished)"], "moved_with_spin": false, "rise_in_the_cell's_pressure_from_start_to_top_GPa": 0.21}}, {"cell": 3, "doubts": ["Some of these results are doubtful; see the notes after them."], "solution_energy_eV": {"r²SCAN": 0.48, "PBEsol": 0.48, "RPBE": 0.5}, "barrier_eV": {"r²SCAN": 0.45, "PBEsol": 0.47, "RPBE": 0.46}, "top_over_the_element_eV": {"r²SCAN": 0.93, "PBEsol": 0.96, "RPBE": 0.97}, "end_over_start_eV": {"r²SCAN": 0.42, "PBEsol": 0.26, "RPBE": 0.32}, "log10_of_the_hop's_rate_per_s": {"100 °C": {"r²SCAN": 6.8, "PBEsol": 6.5, "RPBE": 6.6, "spread": 0.3}, "400 °C": {"r²SCAN": 9.8, "PBEsol": 9.6, "RPBE": 9.7, "spread": 0.2}}, "in_r²SCAN": {"start's_distance_from_the_void_Å": 2.7, "at_the_start": {"neighbours": {"Ni": {"count": 5, "shortest_Å": 2.35, "mean_Å": 2.56}, "Zr": {"count": 7, "shortest_Å": 2.81, "mean_Å": 3.03}}, "charge_e": 0.82, "volume_Å³": 3.1, "moment_μB": 0.0, "atoms_near": "Ni -0.65 2.08 0.89; Ni -0.37 -1.41 1.86; Ni 0.97 -2.47 -0.18; Ni -0.22 2.12 -1.63; Ni 1.13 1.08 2.29; Zr 0.57 -1.06 -2.54; Zr 1.85 2.11 -0.25; Zr 2.38 -0.86 1.42; Zr -1.53 -2.57 -0.37; Zr -2.86 0.71 0.70; Zr -2.24 0.51 -2.16; Ni 2.86 -1.24 -1.21; Zr -1.18 0.81 3.16"}, "host_atoms_displaced_over_1_Å_at_the_start": {"Ni": 2, "Zr": 2}, "rise_in_the_cell's_pressure_on_insertion_GPa": 1.26, "estimated_change_at_a_relaxed_volume_eV": {"solution_energy": -0.06, "barrier": 0.01}, "at_the_top": {"neighbours": {"Ni": {"count": 5, "shortest_Å": 2.32, "mean_Å": 2.58}, "Zr": {"count": 6, "shortest_Å": 2.67, "mean_Å": 2.91}}, "charge_e": 0.81, "volume_Å³": 3.0, "moment_μB": 0.0, "atoms_near": "Ni 1.54 1.64 0.57; Ni 1.50 -0.99 1.61; Ni -1.14 -1.17 1.90; Zr -0.89 1.05 -2.29; Ni -0.40 2.69 -0.25; Zr 0.38 -2.74 -0.20; Zr -2.64 0.80 0.77; Ni -0.79 -1.50 -2.39; Zr 0.25 0.98 2.79; Zr 2.18 -0.44 -1.97; Zr -2.64 -1.79 -0.42; Ni 1.69 2.26 -1.95"}, "moving_most_across_the_top": "Ni, 2.3 Å from the guest", "at_the_end": {"neighbours": {"Ni": {"count": 4, "shortest_Å": 2.37, "mean_Å": 2.49}, "Zr": {"count": 6, "shortest_Å": 2.54, "mean_Å": 2.83}}, "charge_e": 0.81, "volume_Å³": 2.9, "moment_μB": 0.0}, "jump_Å": 2.02, "neighbours_left_behind": 5, "other_atoms_that_moved_over_1_Å": ["Ni 2.2", "Zr 1.5", "Ni 1.3", "Ni 1.2"], "band": [[0.0, 0.0], [0.2, 0.25], [0.2, 0.24], [0.9, 0.23], [1.8, 0.5], [2.0, 0.38], [2.0, 0.39]], "other_bands'_tops_eV": ["0.96", "1.24", "1.10 (unfinished)", "1.42 (unfinished)"], "proposed_paths_that_gave_no_band": 1, "moved_with_spin": false, "rise_in_the_cell's_pressure_from_start_to_top_GPa": -0.07}, "notes_on_the_results": {"doubts": ["The end lies under 0.05 eV below the top, on the band or in the single points, so the guest may fall straight back."]}}, {"cell": 3, "solution_energy_eV": {"r²SCAN": 1.09, "PBEsol": 1.07, "RPBE": 0.91}, "end_over_start_eV": {"PBEsol": 0.53, "RPBE": 0.61}, "log10_of_the_hop's_rate_per_s": {"100 °C": {"r²SCAN": 4.0, "PBEsol": 4.2, "RPBE": 2.7, "spread": 1.5}, "400 °C": {"r²SCAN": 8.2, "PBEsol": 8.3, "RPBE": 7.5, "spread": 0.8}}, "host_settled_by_eV": {"r²SCAN": 0.12}, "in_r²SCAN": {"start's_distance_from_the_void_Å": 1.1, "at_the_start": {"neighbours": {"Ni": {"count": 3, "shortest_Å": 2.31, "mean_Å": 2.55}, "Zr": {"count": 8, "shortest_Å": 2.63, "mean_Å": 3.01}}, "charge_e": 0.81, "volume_Å³": 3.1, "moment_μB": 0.0}, "host_atoms_displaced_over_1_Å_at_the_start": {"Ni": 1, "Zr": 1}, "rise_in_the_cell's_pressure_on_insertion_GPa": 1.36, "estimated_change_at_a_relaxed_volume_eV": {"solution_energy": -0.07, "barrier": 0.04}, "at_the_top": {"neighbours": {"Ni": {"count": 2, "shortest_Å": 2.29, "mean_Å": 2.39}, "Zr": {"count": 7, "shortest_Å": 2.45, "mean_Å": 2.91}}, "charge_e": 0.8, "volume_Å³": 3.0, "moment_μB": 0.0, "atoms_near": "Ni -1.78 1.04 1.00; Zr 1.46 -0.95 -1.72; Ni 0.52 2.22 1.01; Zr 0.92 0.16 2.41; Zr -2.29 -0.65 -1.52; Zr 0.01 2.31 -1.68; Zr -1.90 -1.58 1.56; Ni 2.64 -1.27 0.71; Ni -1.25 -2.99 -0.43; Zr 0.86 -2.98 1.12; Zr 3.25 1.08 0.04; Ni -0.54 -2.31 -2.69"}, "moving_most_across_the_top": "Ni, 3.0 Å from the guest", "at_the_end": {"neighbours": {"Ni": {"count": 2, "shortest_Å": 2.33, "mean_Å": 2.37}, "Zr": {"count": 6, "shortest_Å": 2.52, "mean_Å": 2.81}}, "charge_e": 0.8, "volume_Å³": 3.0, "moment_μB": 0.0}, "jump_Å": 2.67, "neighbours_left_behind": 6, "other_atoms_that_moved_over_1_Å": ["Zr 1.5", "Zr 1.5", "Ni 1.3"], "band": [[0.0, 0.0], [0.2, 0.1], [0.4, 0.31], [0.9, 0.56], [1.4], [1.7, 0.8], [2.2, 0.76], [2.6, 0.78], [2.7], [2.7, 0.72], [2.7, 0.61]], "other_bands'_tops_eV": ["0.92", "1.00", "0.55 (to no well)", "1.00 (unfinished)", "1.22 (unfinished)"], "moved_with_spin": false, "rise_in_the_cell's_pressure_from_start_to_top_GPa": -0.46}}], "run_times": ["a search for paths on the learned potential PET-MAD-S 1.6 (101 atoms): 4,401 s on 16 vCPUs (AMD EPYC).", "r²SCAN relaxations and elastic bands in our DFT code, for a guest in a void, 12 runs (101 atoms): 47 to 123 s each on one H100.", "searches for saddles and their ends with a learned potential, and not DFT, 6 runs (101 atoms): 41 to 136 s each on one shared H100.", "searches for lower electronic states, and single points in r²SCAN, PBEsol and RPBE, in our DFT code, 7 runs (100 to 101 atoms): 40 to 139 s each on one H100.", "r²SCAN relaxation of an element's crystal in our DFT code (1 atoms): 8 s on 8 vCPUs (AMD EPYC).", "PBEsol relaxation of an element's crystal in our DFT code (1 atoms): 7 s on 8 vCPUs (AMD EPYC).", "RPBE relaxation of an element's crystal in our DFT code (1 atoms): 6 s on 8 vCPUs (AMD EPYC).", "searches for lower electronic states, and single points in r²SCAN, PBEsol and RPBE, in our DFT code, 3 runs (100 atoms): 38 to 57 s each on one H200."]}